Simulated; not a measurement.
{"formula": "GaSb", "space_group": "F-43m", "property": "surface energy and band edges", "of": {"face": "(3 1 1)", "terminations": ["Ga, with Sb at 0.46 Å beneath it as cut", "Sb, with Ga at 0.46 Å beneath it as cut"]}, "method": {"name": "r²SCAN+rVV10 on a slab, with HSE06 for the band edges that are marked so", "program": "dft", "known_error": "We haven't tested such a face's values against measurement."}, "notes": ["The surface stress is rough: in our test on one face of a metal, it went from 0.8 to 1.9 N/m with the mesh and the thickness.", "The cut breaks 9.7 Ga–Sb (2.64 Å) bonds per nm², for the two new faces together.", "The slab's two sides differ, so its energy and stress are their means, and any pair of numbers is in the order of the terminations.", "The slab is bare and stoichiometric. A learned potential (PET-OMat) chose its cut and starting positions, from which r²SCAN+rVV10 relaxed it, with its middle held. A reconstruction may have been missed.", "The remaining notes are on the crystal's structure and ground state.", "Without spin–orbit coupling, a narrow gap in r²SCAN+rVV10 of a compound of Sb, Te, Hg or Tl can be too wide as well as too narrow.", "With spin–orbit coupling a gap in r²SCAN+rVV10 is usually too narrow, so it needn't be nearer the real one than the gap without."], "caution": "Some of these results are doubtful; see the notes after them.", "values": {"mean_surface_energy_J_per_m2": 0.77, "ionisation_energy_eV": null, "electron_affinity_eV": null, "mean_tensile_surface_stress_averaged_over_directions_N_per_m": 0.5, "outer_atoms_move_out_from_slab_middle_A": [{"Ga": -0.72}, {"Sb": 0.21}]}, "structure": {"cell": {"a": 6.104}, "sites": [["Ga", "4a", 0, 0, 0], ["Sb", "4c", 0.25, 0.25, 0.25]], "relaxed_in": "r²SCAN+rVV10", "starting_structure": "a calculated one from the Materials Project", "slab": {"atoms": 44, "thickness_A": 20.2, "surface_cell": {"a": 7.48, "b": 8.63, "gamma": 73.2}}}, "measured": ["The measured ionisation energy is 4.91 eV, on the (110) face (quoted by Cipriano et al., Nanoscale, 2020).", "A measured value depends on the face, and on how clean and flat the surface was."], "ground_state": {"method": "r²SCAN+rVV10", "program": "dft", "energy_above_hull_meV_per_atom": 0, "magnetic_order": "none"}, "notes_on_the_results": {"notes": ["Once relaxed, the slab seems to have an electric field inside, which tilts its levels from one face to the other. So its levels are unreliable, and aren't given as values.", "Relaxing forms new Ga–Ga bonds of 2.50 Å, and doubles the face's cell.", "It moves Ga atoms by up to 1.3 Å, so the values are of a face that has rearranged, and may no longer end as it was cut.", "The slab has next to no gap, because its faces have states of their own or charge passes between them. Moments or a larger reconstruction could open a gap and lower the energy.", "The values leave out spin–orbit coupling, which takes the crystal's gap from 0.51 to 0.30 eV, and can move both band edges."]}, "run_times": {"this_property": ["The learned potential PET-OMat, first guess at the structure, which DFT may not use (2 atoms): 9 s on 4 vCPUs (AMD EPYC).", "The learned potential PET-OMat, screening and relaxations of candidate slabs, 4 runs (at most 128 atoms): from 22 s (1 face) to 77 s (7 faces) on 16 vCPUs (AMD EPYC), summing to 2.8 min.", "r²SCAN+rVV10 relaxation in a fixed cell, 6 runs (cell with vacuum): from 31 s (14 atoms, 24 k-points, 3 steps) to 17 min (44 atoms, 9 k-points, 5 steps) on 16 vCPUs, summing to 28 min.", "r²SCAN+rVV10 single point, 9 runs: from 4 s (2 atoms, 490 k-points) to 34 s (14 atoms, 35 k-points, cell with vacuum) on 4 vCPUs (AMD EPYC), summing to 2.5 min.", "r²SCAN+rVV10 single point, 10 runs: from 22 s (12 atoms, 169 k-points, cell with vacuum) to 6.8 min (44 atoms, 56 k-points, cell with vacuum) on 16 vCPUs, summing to 22 min.", "r²SCAN+rVV10 single point with band energies, 3 runs (cell with vacuum): from 34 s (20 atoms, 35 k-points, bands at 26 k-points) to 11 min (44 atoms, 16 k-points, bands at 20 k-points) on 16 vCPUs, summing to 14 min.", "r²SCAN+rVV10 single point with band energies (2 atoms, 7×7×7 k-mesh, bands at 1 k-point): 2 s on 4 vCPUs (AMD EPYC).", "HSE06 single point with band energies (2 atoms, 7×7×7 k-mesh, bands at 3 k-points): 57 s on 16 vCPUs (Intel Xeon).", "HSE06 single point, 3 runs (cell with vacuum): from 2.5 min (20 atoms, 9 k-points) to 23 min (32 atoms, 6 k-points) on 16 vCPUs (AMD EPYC), summing to 29 min.", "Together these used 26 vCPU-hours.", "These runs were for 4 cuts of its faces together."]}}